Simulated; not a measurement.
{"formula": "BaAl(BO3)F2", "space_group": "P6_3/m", "property": "refractive index and optical absorption", "method": {"name": "r²SCAN by independent particles, moved to HSE06's gap, without excitons, local fields, phonons or spin–orbit coupling", "program": "dft", "known_error": "In our tests on 54 crystals with direct gaps over 1.2 eV, it missed the refractive index measured below the gap by 3% on average, while Abbe numbers were about a quarter too high, and absorption near the edge was often only half the measured."}, "notes": ["The onsets share the error of HSE06's gap. In our tests on 19 crystals other than halides to which it gave over 6 eV, HSE06 missed the measured gap, mostly an edge of absorption, by 0.65 eV on average, and was usually too narrow.", "The remaining notes are on the crystal's structure and ground state.", "The gap in r²SCAN is typically 20 to 30% too narrow, by our tests."], "values": {"refractive_index_at_long_wavelengths": 1.62, "electronic_permittivity": 2.61, "refractive_index_at_589_nm": 1.63, "refractive_index_at_589_nm_by_polarisation": {"across c": 1.64, "along c": 1.61}, "birefringence_at_long_wavelengths": 0.032, "birefringence_at_589_nm": 0.033, "abbe_number": 83, "onset_of_direct_absorption_at_1_per_μm_eV": 8.77, "onset_above_band_gap_eV": 0.47, "onset_of_direct_absorption_at_10_per_μm_eV": 9.0, "direct_absorption_at_589_nm_per_μm": 0, "efficiency_of_an_ideal_solar_cell_0.5_μm_thick_by_direct_absorption_percent": 0.0}, "structure": {"cell": {"a": 4.887, "c": 9.372}, "sites": [["Ba", "2b", 0, 0, 0], ["Al", "2c", "1/3", "2/3", 0.25], ["B", "2d", "2/3", "1/3", 0.25], ["O", "6h", 0.3829, 0.0555, 0.25], ["F", "4f", "1/3", "2/3", 0.0538]], "relaxed_in": "r²SCAN", "starting_structure": "a calculated one from the Materials Project"}, "ground_state": {"method": "r²SCAN", "program": "dft", "energy_above_hull_meV_per_atom": 0, "magnetic_order": "none"}, "notes_on_the_results": {"notes": ["Every transition is moved up by 1.06 eV, which makes the least direct gap 8.52 eV, as in HSE06. The band gap in HSE06 is 8.30 eV, and without phonons nothing is absorbed between the two.", "The transition across r²SCAN's least direct gap, at Γ, is forbidden or nearly so: its Kane energy 2|p|²/m is under 0.01 eV. The first transition at that point whose mean Kane energy is 1 eV or more lies 0.44 eV higher.", "Some polarisation reaches 1 per μm at 8.77 eV, and at 8.93 eV all of them do, a spread of 0.17 eV. By axis, it is first reached at 8.77 eV across c and 8.93 eV along c.", "Up to 16 eV, the mean ε₂, smoothed, has peaks of 3.6 at 10.7 eV, 2.5 at 13.3 eV and 2.2 at 15.6 eV."]}, "run_times": {"this_property": ["HSE06 single point with band energies (16 atoms, 32 k-points, bands at 3 k-points): 11 s on 16 vCPUs (AMD EPYC).", "r²SCAN single point with independent-particle optics, 2 runs (16 atoms, 108 k-points): 10 s (1 k-point for the optics, 44 empty bands) and 7.9 min (60 empty bands) on 4 vCPUs (AMD EPYC).", "Together these used 35 vCPU-minutes."]}}